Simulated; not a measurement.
{"material": "Y2BiO2", "space_group": "I4/mmm (139)", "method": "Plane-wave PAW DFT in our DFT code, on a perfect, fully ordered crystal, which may really be disordered, or stable only at another pressure or temperature. The main method, r²SCAN, relaxed it at 0 K within its space group, and searched its primitive cell for a lower electronic or magnetic state. Its Fermi surface is in r²SCAN, PBEsol, LAK (the meta-GGA of Lebeda, Aschebrock and Kümmel), HSE06 and r²SCAN with spin–orbit coupling, all from that structure and any moments, with no further search. Spin–orbit coupling is left out unless it's named. The interpolated bands were cut into sheets at a row of energies, for a thermal mean at 295 K, and Chambers's formula was summed over the electrons' semiclassical orbits on them, without magnetic breakdown. Except in any section on phonons, the scattering isn't calculated. Every state is assumed to have either the same mean free path λ or the same relaxation time, whose size then cancels from the weak-field Hall coefficient. The Hall tensors for assumed scattering in r²SCAN, PBEsol, LAK, HSE06 and r²SCAN with spin–orbit coupling, at 295 and 0 K, and any bands' parts of them, come instead from further runs, in which our own code summed the weak-field limit of Chambers's formula over the sheets' triangles, with no orbits. Those sheets were cut at the usual accuracy.", "definitions": "The Hall tensor R is that of E = (R B) × J, and is negative for electrons. Its mean is a third of its trace. The Hall density is 1/|eR|, from that mean, and counts the carriers only for a single round pocket. ρλ is the resistivity times an equal path, and its mean is that of the mean conductivity. The Hall mobility is the size of the mean R over the mean resistivity, so in an anisotropic metal it mixes directions. It's left out where the anisotropy is extreme, or puts it above the mobility for every choice of axes. The ballistic conductance is per area of the named plane. x lies along a, y in the plane of a and b, and z at right angles to both.", "tests": "Our tests, as shares of a Hall tensor's largest component (or of 0.5e-10 m³/C, if that is more), for assumed scattering: in the main method, finer meshes and sheets moved about 4,000 metals' tensors at 0 K by a median 0.3%, about one in 100 by over 10%, and the worst by 56%. Our own sum over the triangles stands in for the orbits where the usual sheets failed, where ρλ differs over tenfold between directions, or where the tensors at 0 and 295 K lie very far apart. In PBEsol, VASP with BoltzTraP2 repeated 131 cells of up to 8 atoms within a median 2.5% for equal paths and 5% for equal times, though a tenth were over about 20% off, and the worst 73%. The finer settings moved the mean transverse magnetoresistance at 100 T nm by a median 0.3% of itself and up to 20%, where it's over 0.001%. HSE06's k-mesh is twice as coarse as the others', and neither it nor the phonons' meshes were tested.", "lab_check": "Our Hall coefficients missed their lab check, which was fixed beforehand for equal paths. In 15 nonmagnetic compounds at room temperature, two of them silicides and none an aluminide, the main method's differed from the measured ones by a median 59%, with one sign wrong, and 5 of 14 elements' signs were wrong too. For equal times the compounds' differed by 57%, with no sign wrong. With the phonons' own scattering they differed by 39%, with no sign wrong, in the 14 that gave a value. Most of the measurements are of films or were read off figures, and three doubtful ones were left out. Other studies of three of our worst misses, which we looked for only afterwards, differ from those used by up to tenfold and lie nearer to ours, so these figures may overstate our errors up to twofold.", "doubts": ["Some of these results are doubtful; see the notes after them."], "with_the_phonons'_scattering": "Its phonons weren't calculated, so its stability is unchecked too.", "Hall_coefficient_at_295_K_for_assumed_scattering_1e-10_m3_C": {"r²SCAN": {"equal_mean_free_paths": {"field along a": -4.11, "field along c": 0.009, "mean": -2.74}, "equal_relaxation_times": {"field along a": -0.346, "field along c": 0.486, "mean": -0.068}}, "PBEsol": {"equal_mean_free_paths": {"field along a": -5.15, "field along c": 0.014, "mean": -3.43}, "equal_relaxation_times": {"field along a": -1.62, "field along c": 0.665, "mean": -0.86}}, "LAK": {"equal_mean_free_paths": {"field along a": -4.22, "field along c": 0.009, "mean": -2.81}, "equal_relaxation_times": {"field along a": -0.549, "field along c": 0.472, "mean": -0.209}}, "HSE06": {"equal_mean_free_paths": {"field along a": -4.84, "field along c": 0.009, "mean": -3.23}, "equal_relaxation_times": {"field along a": -1.44, "field along c": 0.527, "mean": -0.783}}, "r²SCAN with spin–orbit coupling": {"equal_mean_free_paths": {"field along a": 9.98, "field along c": -0.123, "mean": 6.61}, "equal_relaxation_times": {"field along a": 7.12, "field along c": -1.5, "mean": 4.25}}}, "its_mean_for_equal_paths": {"sign": "The methods disagree on its sign.", "range_across_methods_1e-10_m3_C": 10.0, "as_percent_of_their_mean_size": 270.0}, "from_that_mean": {"r²SCAN": {"sign": "as of electrons", "Hall_density_1e22_per_cm3": 2.28, "Hall_density_per_atom": 0.46}, "PBEsol": {"sign": "as of electrons", "Hall_density_1e22_per_cm3": 1.82, "Hall_density_per_atom": 0.367}, "LAK": {"sign": "as of electrons", "Hall_density_1e22_per_cm3": 2.22, "Hall_density_per_atom": 0.448}, "HSE06": {"sign": "as of electrons", "Hall_density_1e22_per_cm3": 1.93, "Hall_density_per_atom": 0.39}, "r²SCAN with spin–orbit coupling": {"sign": "as of holes", "Hall_density_1e22_per_cm3": 0.944, "Hall_density_per_atom": 0.19}}, "by_band_in_r²SCAN_for_equal_paths": {"about": "The bands near the Fermi level, upwards in energy, but for those with next to no part. Two that a screw axis sticks together on a face of the zone count as one.", "bands": [{"percent_of_the_conductivity": 18.3, "part_of_the_mean_Hall_coefficient_1e-10_m3_C": 2.86}, {"percent_of_the_conductivity": 81.7, "part_of_the_mean_Hall_coefficient_1e-10_m3_C": -5.6}]}, "magnetoresistance": {"about": "The rise of the resistivity in a field, in % and to no finer than 0.001, for equal paths. It depends only on the field times the path. A mean is over fields and currents along x, y and z. These values have no lab check.", "transverse_mean": {"r²SCAN": {"100 T nm": 0.52, "1000 T nm": 21.0}, "PBEsol": {"100 T nm": 0.48, "1000 T nm": 21.0}, "LAK": {"100 T nm": 0.52, "1000 T nm": 21.0}, "HSE06": {"100 T nm": 0.5, "1000 T nm": 21.0}, "r²SCAN with spin–orbit coupling": {"100 T nm": 0.39, "1000 T nm": 21.0}}, "longitudinal_mean": {"r²SCAN": {"100 T nm": 0.18, "1000 T nm": 4.9}, "PBEsol": {"100 T nm": 0.19, "1000 T nm": 5.8}, "LAK": {"100 T nm": 0.18, "1000 T nm": 4.9}, "HSE06": {"100 T nm": 0.19, "1000 T nm": 5.2}, "r²SCAN with spin–orbit coupling": {"100 T nm": 0.075, "1000 T nm": 2.1}}, "in_r²SCAN_at_100_T_nm": {"field along x": {"current along x": 0.004, "current along y": 0.004, "current along z": 0.54}, "field along y": {"current along x": 0.004, "current along y": 0.004, "current along z": 0.54}, "field along z": {"current along x": 1.0, "current along y": 1.0, "current along z": 0.53}}}, "Fermi_surface": {"r²SCAN": {"rho_lambda_1e-16_ohm_m2": {"along a": 17.5, "along c": 7770.0, "mean": 26.2}, "mean_speed_1e5_m_s": 12.4, "ballistic_conductance_1e15_S_m2": {"(001)": 0.0142, "(100)": 0.318, "(110)": 0.399, "(101)": 0.306, "(111)": 0.391}}, "PBEsol": {"rho_lambda_1e-16_ohm_m2": {"along a": 17.8, "along c": 6500.0, "mean": 26.6}, "mean_speed_1e5_m_s": 11.6, "ballistic_conductance_1e15_S_m2": {"(001)": 0.0152, "(100)": 0.313, "(110)": 0.392, "(101)": 0.301, "(111)": 0.385}}, "LAK": {"rho_lambda_1e-16_ohm_m2": {"along a": 17.5, "along c": 8180.0, "mean": 26.2}, "mean_speed_1e5_m_s": 12.7, "ballistic_conductance_1e15_S_m2": {"(001)": 0.0138, "(100)": 0.318, "(110)": 0.399, "(101)": 0.306, "(111)": 0.391}}, "HSE06": {"rho_lambda_1e-16_ohm_m2": {"along a": 17.6, "along c": 8900.0, "mean": 26.4}, "mean_speed_1e5_m_s": 13.6, "ballistic_conductance_1e15_S_m2": {"(001)": 0.0132, "(100)": 0.317, "(110)": 0.397, "(101)": 0.305, "(111)": 0.389}}, "r²SCAN with spin–orbit coupling": {"rho_lambda_1e-16_ohm_m2": {"along a": 19.9, "along c": 1920.0, "mean": 29.7}, "mean_speed_1e5_m_s": 10.5, "ballistic_conductance_1e15_S_m2": {"(001)": 0.0216, "(100)": 0.284, "(110)": 0.349, "(101)": 0.273, "(111)": 0.342}}}, "at_0_K": {"Hall_coefficient_1e-10_m3_C": {"r²SCAN": {"equal_mean_free_paths": {"field along a": -4.11, "field along c": 0.009, "mean": -2.74}, "equal_relaxation_times": {"field along a": -0.342, "field along c": 0.487, "mean": -0.066}}}, "largest_change_of_a_component_with_finer_meshes_and_sheets_in_r²SCAN": {"equal_mean_free_paths": {"1e-10_m3_C": 0.015, "percent_of_the_largest_component": 0.4}, "equal_relaxation_times": {"1e-10_m3_C": 0.01, "percent_of_the_largest_component": 2.1}}}, "copper_calculated_likewise": {"Hall_coefficient_at_295_K_1e-10_m3_C": {"with_the_phonons'_scattering": {"r²SCAN": -0.399, "PBEsol": -0.389, "RPBE": -0.477}, "equal_mean_free_paths": {"r²SCAN": -0.357, "PBEsol": -0.358, "LAK": -0.35, "HSE06": -0.375}, "equal_relaxation_times": {"r²SCAN": -0.452, "PBEsol": -0.453, "LAK": -0.444, "HSE06": -0.472}}, "transverse_magnetoresistance_at_100_T_nm_percent": {"r²SCAN": 0.027, "PBEsol": 0.027, "LAK": 0.027, "HSE06": 0.028}}, "structure_in_r²SCAN": {"conventional_cell": {"lengths_A": [3.8678, 3.8678, 13.4894], "angles_deg": [90.0, 90.0, 90.0]}, "primitive_vectors_A": [[-1.9339, 1.9339, 6.7447], [1.9339, -1.9339, 6.7447], [1.9339, 1.9339, -6.7447]], "fractional_sites": [["Y", 0.3315, 0.3315, 0.0], ["Y", 0.6685, 0.6685, 0.0], ["Bi", 0.0, 0.0, 0.0], ["O", 0.75, 0.25, 0.5], ["O", 0.25, 0.75, 0.5]]}, "notes_on_the_results": {"doubts": ["In r²SCAN its ρλ differs 440-fold between directions, so a polycrystal's Hall coefficient can lie far from this mean.", "In r²SCAN, PBEsol, LAK, HSE06 and r²SCAN with spin–orbit coupling it conducts so poorly in some direction that the Hall components with the current or the Hall voltage along it, and so their mean, may be numerically unsure."]}, "run_times": ["r²SCAN relaxation of the crystal, with a search for lower electronic states, in our DFT code (5 atoms): 489 s on 32 vCPUs (Intel Xeon).", "r²SCAN Fermi sheets at 295 K, with their orbits in a magnetic field, in our DFT code (5 atoms): 49 s on 16 vCPUs (Intel Xeon).", "r²SCAN Fermi sheets at 0 K, with their orbits in a magnetic field, in our DFT code, 2 runs (5 atoms): 16 to 76 s each on 16 vCPUs (AMD EPYC, Intel Xeon).", "PBEsol Fermi sheets at 295 K, with their orbits in a magnetic field, in our DFT code (5 atoms): 15 s on 16 vCPUs (AMD EPYC).", "LAK Fermi sheets at 295 K, with their orbits in a magnetic field, in our DFT code (5 atoms): 45 s on 16 vCPUs (AMD EPYC 9755).", "HSE06 Fermi sheets at 295 K, with their orbits in a magnetic field, in our DFT code (5 atoms): 120 s on 16 vCPUs (AMD EPYC).", "r²SCAN with spin–orbit coupling Fermi sheets at 295 K, with their orbits in a magnetic field, in our DFT code (5 atoms): 101 s on 16 vCPUs (Intel Xeon).", "r²SCAN Fermi sheets at 295 K, for the sum over their triangles, in our DFT code (5 atoms): 150 s on 16 vCPUs (Intel Xeon).", "PBEsol Fermi sheets at 295 K, for the sum over their triangles, in our DFT code (5 atoms): 104 s on 16 vCPUs (Intel Xeon).", "LAK Fermi sheets at 295 K, for the sum over their triangles, in our DFT code (5 atoms): 78 s on 16 vCPUs (Intel Xeon).", "HSE06 Fermi sheets at 295 K, for the sum over their triangles, in our DFT code (5 atoms): 688 s on 16 vCPUs (AMD EPYC 9755).", "r²SCAN with spin–orbit coupling Fermi sheets at 295 K, for the sum over their triangles, in our DFT code (5 atoms): 156 s on 16 vCPUs (AMD EPYC).", "r²SCAN Fermi sheets at 0 K, for the sum over their triangles, in our DFT code (5 atoms): 50 s on 16 vCPUs (Intel Xeon)."]}